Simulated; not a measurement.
{"formula": "MgCl2", "space_group": "R-3m", "property": "one free layer's structure and bands, and the energy to peel it off the crystal", "method": {"name": "r²SCAN+rVV10, with HSE06 for the gap that is marked so", "program": "dft", "known_error": "In our tests its exfoliation energies lay within the wide scatter of measurements for three crystals and 35% under the one measurement for a fourth, the gaps of 11 monolayers were on average a fifth narrower than tunnelling spectra give on a substrate (which itself narrows them), and the ionisation energies of three dichalcogenides were within 0.15 eV of the usual values on a substrate, so that with the narrow gaps their affinities came out 0.4 to 0.6 eV too large, while wide-gap BN's ionisation energy was 1.5 eV too small. Those tests were all without HSE06."}, "notes": ["The layer's values leave out spin–orbit coupling.", "The shortest contact between the crystal's layers is Cl–Cl.", "The layer was relaxed with about 14 Å of vacuum between its images, keeping its symmetry, and wasn't tested for distortions or unstable vibrations. Its cell is converged to about 0.3% by its stress, with any steps made between relaxations in fixed cells.", "The space group and the ground state are the bulk crystal's, as are the sizes of the errors in the later notes, though their warnings about the method hold for the layer too.", "The remaining notes are on the crystal's structure and ground state.", "The gap of a halide in r²SCAN+rVV10 is typically 25 to 35% too narrow, by our tests."], "caution": "Some of these results are doubtful; see the notes after them.", "values": {"exfoliation_energy_meV_per_Å2": 11.2, "exfoliation_energy_meV_per_atom": 42, "layer_band_gap_eV": 7.02, "layer_gap_is_direct": true, "layer_valence_top_at": "Γ", "layer_conduction_bottom_at": "Γ", "layer_band_gap_hse06_eV": 7.5, "layer_ionisation_energy_eV": 8.64, "layer_electron_affinity_eV": 1.62, "layer_magnetic_order": "none", "layer_thickness_between_outermost_nuclei_Å": 2.74, "layer_strain_when_freed_percent": 0.0, "layer_spacing_in_the_crystal_Å": 5.84, "shortest_contact_between_layers_Å": 3.74}, "structure": {"free_layer": {"layer_group_in_its_standard_setting": "p-3m1", "cell": {"a": 3.624, "b": 3.624, "gamma": 120.0}, "columns": ["element", "x", "y", "height_Å"], "atoms": [["Mg", 0.0, 0.0, 0.0], ["Cl", 0.3333, 0.6667, -1.369], ["Cl", 0.6667, 0.3333, 1.369]], "relaxed_in": "r²SCAN+rVV10"}, "bulk_crystal": {"cell": {"a": 3.624, "c": 17.513}, "sites": [["Mg", "3a", 0, 0, 0], ["Cl", "6c", 0, 0, 0.2553]], "relaxed_in": "r²SCAN+rVV10", "starting_structure": "a calculated one from the Materials Project"}}, "ground_state": {"method": "r²SCAN+rVV10", "program": "dft", "energy_above_hull_meV_per_atom": 0, "magnetic_order": "none"}, "notes_on_the_results": {"notes": ["Where the edges lie is less sure than the gap, since other valleys may come close.", "In HSE06, by the DFT code, at the same positions and without spin–orbit coupling, the layer's gap is 7.50 eV, direct or nearly so. The crystal's gap in HSE06 is 6.97 eV."]}, "run_times": {"this_property": ["r²SCAN+rVV10 single point, 6 runs (3 atoms): from 5 s to 7 s (both of those: 245 k-points) on 4 vCPUs (AMD EPYC), summing to 37 s.", "r²SCAN+rVV10 relaxation in a fixed cell, 2 runs (3 atoms, 49 k-points, cell with vacuum, 3 steps): 6 to 7 s each on 4 vCPUs (AMD EPYC).", "r²SCAN+rVV10 single point with band energies, 2 runs (3 atoms, 49 k-points, cell with vacuum): 5 s (bands at 6 k-points) and 8 s (bands at 38 k-points) on 4 vCPUs (AMD EPYC).", "HSE06 single point with band energies (3 atoms, 36 k-points, bands at 1 k-point, cell with vacuum): 9 s on 16 vCPUs (AMD EPYC).", "HSE06 single point (3 atoms, 108 k-points): 5 s on 16 vCPUs (AMD EPYC).", "Together these used 7.9 vCPU-minutes."]}}